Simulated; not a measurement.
{"material": "amorphous SiO₂/largely crystalline HfO₂ with an oxide layer of 75% Sn and 25% Tm", "family": "dipole layers between amorphous silica and largely crystalline hafnia", "design": {"dopant": "Sn", "codopant": "Tm", "share": 25}, "added_cations_1e14_per_cm2": {"Sn": 5.44, "Tm": 1.81}, "method": "Learned potentials made this structure. NEP89 quenched the two films, and PET-MAD relaxed them, and then, with every mass set to 25 u, melted the middle of the stack at 5000 K, held it at 3200 K for 4.5 ps, cooled it to 1400 K in 9 ps and then to 100 K, and relaxed it. r²SCAN in our DFT code at 500 eV (PAW, Γ point, dipole correction) then relaxed it for up to 12 steps, towards 0.12 eV/Å. Atoms tagged 0 stayed where the potentials put them, and those tagged 2 moved as one body. The undoped stacks' and crystalline oxides' values were calculated beforehand in our DFT code, with the same PAW files. A threshold shift is the vacuum step of a blank, which is the same stack with a layer of HfO₂, less this stack's. The learned potential is poor for open 4f shells, so it melted Lu in place of Tm, and only the DFT relaxation tells the two apart. There Tm is trivalent, with its 4f electrons held in the core, so their levels are left out of the gap.", "check_against_measurements": "This method missed its check: for six elements, differences between mean shifts were 0.32 V off, where 0.25 was allowed and predicting no change gives 0.44. That supports a large change's direction, and not its size. The other quantities are unchecked. No measured shift was compared for Sn. No measured shift was compared for Tm.", "limits": "There is no silicon channel, gate metal or fixed charge, and the layer was put at the interface by hand. The potentials have no explicit long-range electrostatics. PET-MAD's energies favour large dipoles more than r²SCAN's do, so it probably exaggerates differences between layers. The slab's free faces can set its gap. The melt's height is fixed by an assumed volume for each oxide, which the added thickness mostly repeats.", "note": "This is one small glass. Its step scatters from glass to glass by 0.6 to 1.2 V, depending on the layer, so only the mean of many is a prediction. A state's shares are as our DFT code divides it among the atoms, and another division would give other shares.", "caution": "Some of these results are doubtful; see the notes after them.", "zero_of_the_shifts": "The blank only adds HfO₂ to HfO₂, which should shift nothing, yet its vacuum step lies 0.26 ± 0.05 V from that of the stack with no layer, for an unknown cause. So the zero of these shifts is unsure by about that much, and those from the blank were mostly more negative than the measured ones. This layer's mean shift is negative from the blank and positive from the stack with no layer, so the calculation doesn't show which way it moves a threshold.", "threshold_shift_of_all_cells_V": {"mean": -0.07, "standard_error": 0.075, "cells": 117, "mean_from_the_stack_with_no_layer": 0.19}, "r2SCAN": {"vacuum_step_hafnia_less_silica_eV": -1.567, "slab_gap_eV": 2.571, "highest_filled_state_shares": {"O": 0.96, "Si": 0.0, "Hf": 0.02, "Sn": 0.01, "Tm": 0.01}, "lowest_empty_state_shares": {"O": 0.56, "Si": 0.02, "Hf": 0.04, "Sn": 0.38, "Tm": 0.01}, "threshold_shift_V": 0.301, "largest_force_left_eV_per_angstrom": 0.103, "dopants": {"Sn": {"effective_coordination_number": 5.1, "oxygen_bond_angstrom": 2.042, "share_of_its_oxygens_on_Si": 0.46, "share_of_its_oxygens_on_Hf": 0.5}, "Tm": {"effective_coordination_number": 6.55, "oxygen_bond_angstrom": 2.264, "share_of_its_oxygens_on_Si": 0.29, "share_of_its_oxygens_on_Hf": 0.57}}, "Si_O_Si_bridges": 41, "oxygens_on_one_Si": 14, "O_O_bonds": 0}, "structure_from_the_learned_potentials": {"cell_angstrom": [10.5, 10.5, 29.0], "elements": "O O Si O O O O O O Si Si O Si Si Si O O O Si O O O Si O O O Si Si O O Si O O O Si O Si O O Si O O O O O Si O Si O Si Si O O Si Si Si O O O O O Si O O O O Si Si O O O O Hf O O Hf Hf O O Hf O O O Hf O O O O O O O O O Hf O O O Hf Hf O O Hf O Hf O O Hf O Hf O Hf O O O Hf O Hf Hf O O O O O Hf Hf O Hf Hf Hf Hf O O O O O O Hf O O O O Hf O O O Sn Sn O O O Tm O Sn Sn O O Sn O O O Tm O Sn O O O O", "tags": "01111011100000101111101111100001011011100010001001100011011011101101010121122121111122211211222211222111122221212111122222112112111111221122222211111111111111111111111", "positions_angstrom": [[4.499, 5.243, 8.159], [1.868, 2.537, 9.895], [7.011, 2.192, 15.545], [8.522, 8.517, 14.162], [2.527, 8.629, 12.176], [5.368, 9.921, 7.989], [0.013, 1.743, 11.657], [9.223, 0.401, 9.84], [10.215, 6.086, 10.766], [0.792, 3.009, 8.81], [7.914, 2.068, 6.535], [8.447, 5.785, 8.668], [2.76, 0.124, 5.795], [0.438, 2.083, 6.025], [8.926, 6.695, 9.943], [2.792, 8.955, 5.381], [3.82, 4.527, 13.624], [9.292, 8.216, 9.463], [0.274, 5.999, 12.293], [7.816, 6.858, 11.096], [0.963, 9.494, 10.174], [0.823, 3.657, 5.64], [6.351, 6.633, 11.723], [5.984, 1.171, 9.986], [6.3, 7.718, 15.097], [7.938, 2.404, 11.149], [1.602, 1.98, 11.41], [3.788, 9.513, 8.182], [1.086, 4.467, 8.091], [6.609, 2.054, 5.53], [2.963, 7.455, 6.212], [5.418, 6.346, 10.418], [4.731, 3.863, 5.905], [5.376, 2.289, 15.21], [4.862, 4.976, 9.756], [4.02, 1.155, 5.376], [2.933, 4.484, 12.242], [9.451, 9.364, 11.88], [6.427, 5.472, 12.836], [8.201, 5.135, 7.211], [9.337, 1.757, 5.782], [6.716, 5.608, 6.642], [7.544, 3.465, 14.65], [8.079, 3.522, 7.239], [2.84, 0.066, 7.414], [6.01, 0.874, 8.404], [5.996, 3.806, 9.884], [5.057, 2.26, 6.062], [9.622, 5.495, 6.441], [9.322, 1.87, 10.548], [6.344, 2.52, 10.845], [3.342, 8.028, 7.689], [1.396, 0.926, 5.334], [5.08, 5.308, 6.63], [2.388, 9.659, 10.95], [9.848, 8.804, 13.329], [7.493, 1.018, 7.726], [2.45, 0.643, 11.624], [5.832, 7.992, 12.478], [1.676, 6.366, 6.229], [3.652, 4.556, 10.784], [5.14, 8.101, 13.938], [9.833, 3.014, 9.514], [4.261, 6.503, 5.832], [3.51, 9.542, 9.789], [0.169, 7.399, 13.128], [0.707, 5.04, 6.578], [9.857, 9.485, 10.317], [0.707, 1.94, 7.607], [4.376, 9.524, 14.253], [5.08, 1.998, 7.675], [5.558, 2.635, 12.235], [9.072, 4.759, 22.126], [5.434, 10.25, 19.969], [7.365, 9.845, 18.475], [3.821, 2.172, 23.232], [7.321, 2.173, 23.234], [3.987, 7.376, 17.609], [5.57, 6.122, 23.607], [2.087, 8.474, 17.527], [2.062, 10.462, 20.103], [5.614, 7.435, 19.658], [9.013, 7.466, 19.747], [9.272, 8.964, 18.342], [0.317, 8.896, 21.85], [9.074, 3.317, 23.656], [3.82, 8.895, 21.848], [5.801, 2.299, 19.649], [1.519, 4.466, 15.734], [3.825, 6.173, 21.648], [9.02, 5.03, 16.198], [0.374, 4.664, 18.218], [7.315, 8.894, 21.849], [9.065, 10.008, 22.134], [7.319, 6.175, 21.648], [9.066, 0.873, 23.606], [2.107, 5.113, 20.07], [0.418, 6.278, 19.502], [5.568, 10.011, 22.137], [7.325, 3.645, 21.84], [2.07, 3.314, 23.65], [0.412, 1.081, 19.486], [4.275, 2.03, 17.748], [5.469, 3.603, 18.17], [9.004, 4.948, 19.915], [0.321, 6.176, 21.647], [5.573, 4.761, 22.125], [5.569, 0.876, 23.613], [0.318, 7.418, 23.237], [9.282, 10.256, 19.981], [3.819, 7.419, 23.236], [7.585, 0.851, 14.906], [9.065, 8.563, 23.661], [5.422, 4.9, 19.855], [0.444, 0.645, 15.981], [0.216, 7.564, 17.871], [7.342, 6.365, 19.542], [0.319, 2.172, 23.23], [2.068, 6.119, 23.603], [3.823, 3.643, 21.838], [2.069, 0.873, 23.604], [0.317, 0.924, 21.647], [9.207, 9.838, 16.479], [7.329, 1.0, 19.6], [7.315, 7.419, 23.238], [8.912, 2.259, 19.563], [9.05, 3.741, 18.199], [2.068, 10.006, 22.132], [5.467, 8.944, 18.29], [3.745, 6.206, 19.438], [2.146, 7.523, 19.416], [7.212, 4.918, 18.026], [3.572, 4.651, 17.803], [2.073, 2.33, 19.242], [3.827, 0.924, 21.649], [2.069, 8.562, 23.659], [3.743, 1.006, 19.494], [0.614, 10.147, 18.001], [7.316, 0.925, 21.65], [0.321, 3.644, 21.836], [5.566, 8.566, 23.666], [2.073, 4.758, 22.125], [9.069, 6.121, 23.605], [5.572, 3.319, 23.651], [10.207, 2.116, 14.881], [10.21, 4.047, 14.866], [5.723, 3.877, 13.784], [3.874, 7.108, 14.112], [1.957, 7.404, 15.774], [7.454, 7.497, 17.518], [4.031, 0.66, 16.025], [2.213, 9.894, 15.848], [7.216, 6.022, 16.141], [1.856, 3.369, 17.498], [10.442, 2.195, 17.587], [0.455, 9.724, 14.127], [7.481, 9.495, 15.528], [5.79, 9.905, 16.513], [9.979, 4.861, 13.128], [7.24, 2.478, 17.19], [3.35, 5.734, 15.67], [2.147, 1.808, 16.253], [2.347, 8.658, 14.166], [3.666, 9.967, 18.078], [2.112, 3.103, 12.426], [5.548, 5.005, 15.778], [1.86, 5.69, 12.314]]}, "structure_after_r2SCAN": {"cell_angstrom": [10.5, 10.5, 29.0], "elements": "O O Si O O O O O O Si Si O Si Si Si O O O Si O O O Si O O O Si Si O O Si O O O Si O Si O O Si O O O O O Si O Si O Si Si O O Si Si Si O O O O O Si O O O O Si Si O O O O Hf O O Hf Hf O O Hf O O O Hf O O O O O O O O O Hf O O O Hf Hf O O Hf O Hf O O Hf O Hf O Hf O O O Hf O Hf Hf O O O O O Hf Hf O Hf Hf Hf Hf O O O O O O Hf O O O O Hf O O O Sn Sn O O O Tm O Sn Sn O O Sn O O O Tm O Sn O O O O", "tags": "01111011100000101111101111100001011011100010001001100011011011101101010121122121111122211211222211222111122221212111122222112112111111221122222211111111111111111111111", "positions_angstrom": [[4.499, 5.243, 8.159], [1.87, 2.498, 9.879], [7.112, 2.136, 15.225], [8.542, 8.352, 14.021], [2.406, 8.543, 11.961], [5.368, 9.921, 7.989], [0.007, 1.729, 11.636], [9.174, 0.456, 9.794], [10.342, 6.222, 10.545], [0.792, 3.009, 8.81], [7.914, 2.068, 6.535], [8.447, 5.785, 8.668], [2.76, 0.124, 5.795], [0.438, 2.083, 6.025], [8.983, 6.775, 9.823], [2.792, 8.955, 5.381], [3.874, 4.545, 13.472], [9.278, 8.285, 9.274], [0.328, 5.991, 12.069], [7.925, 6.906, 11.025], [0.936, 9.614, 10.005], [0.823, 3.657, 5.64], [6.454, 6.684, 11.62], [5.997, 1.15, 9.984], [6.236, 7.778, 14.867], [7.942, 2.424, 11.154], [1.593, 1.953, 11.39], [3.788, 9.513, 8.182], [1.086, 4.467, 8.091], [6.609, 2.054, 5.53], [2.963, 7.455, 6.212], [5.499, 6.298, 10.372], [4.731, 3.863, 5.905], [5.472, 2.331, 14.998], [4.921, 4.944, 9.71], [4.02, 1.155, 5.376], [2.962, 4.444, 12.125], [9.434, 9.271, 11.716], [6.542, 5.58, 12.8], [8.201, 5.135, 7.211], [9.337, 1.757, 5.782], [6.716, 5.608, 6.642], [7.655, 3.424, 14.365], [8.079, 3.522, 7.239], [2.84, 0.066, 7.414], [6.01, 0.874, 8.404], [6.065, 3.788, 9.802], [5.057, 2.26, 6.062], [9.622, 5.495, 6.441], [9.317, 1.898, 10.536], [6.366, 2.518, 10.788], [3.342, 8.028, 7.689], [1.396, 0.926, 5.334], [5.08, 5.308, 6.63], [2.329, 9.68, 10.84], [9.836, 8.706, 13.155], [7.493, 1.018, 7.726], [2.413, 0.601, 11.639], [5.893, 8.076, 12.262], [1.676, 6.366, 6.229], [3.7, 4.487, 10.69], [5.121, 8.162, 13.679], [9.844, 3.051, 9.524], [4.261, 6.503, 5.832], [3.521, 9.584, 9.772], [0.2, 7.327, 12.995], [0.707, 5.04, 6.578], [9.831, 9.528, 10.169], [0.707, 1.94, 7.607], [4.349, 9.578, 13.943], [5.08, 1.998, 7.675], [5.531, 2.665, 12.141], [9.094, 4.755, 21.736], [5.446, 10.262, 19.582], [7.38, 9.782, 18.165], [3.843, 2.168, 22.842], [7.343, 2.169, 22.844], [3.999, 7.364, 17.255], [5.592, 6.117, 23.217], [2.099, 8.487, 17.222], [2.08, 10.449, 19.718], [5.647, 7.427, 19.286], [9.026, 7.461, 19.402], [9.295, 8.95, 18.0], [0.339, 8.892, 21.46], [9.095, 3.313, 23.266], [3.842, 8.891, 21.458], [5.868, 2.32, 19.262], [1.504, 4.451, 15.36], [3.847, 6.169, 21.258], [9.082, 5.097, 15.828], [0.387, 4.646, 17.855], [7.337, 8.89, 21.459], [9.087, 10.004, 21.744], [7.341, 6.171, 21.258], [9.088, 0.869, 23.216], [2.132, 5.099, 19.679], [0.433, 6.261, 19.13], [5.59, 10.007, 21.747], [7.347, 3.641, 21.45], [2.092, 3.31, 23.26], [0.433, 1.078, 19.117], [4.302, 2.014, 17.403], [5.501, 3.59, 17.771], [9.027, 4.945, 19.542], [0.343, 6.172, 21.257], [5.595, 4.757, 21.735], [5.591, 0.872, 23.223], [0.339, 7.414, 22.847], [9.313, 10.255, 19.601], [3.841, 7.415, 22.846], [7.576, 0.796, 14.487], [9.087, 8.559, 23.271], [5.445, 4.894, 19.447], [0.444, 0.628, 15.644], [0.238, 7.562, 17.535], [7.368, 6.355, 19.157], [0.341, 2.168, 22.84], [2.09, 6.115, 23.213], [3.845, 3.639, 21.448], [2.091, 0.868, 23.214], [0.339, 0.92, 21.257], [9.187, 9.917, 16.183], [7.357, 0.997, 19.202], [7.337, 7.415, 22.848], [8.952, 2.253, 19.231], [9.068, 3.709, 17.862], [2.09, 10.002, 21.742], [5.461, 8.94, 17.936], [3.769, 6.184, 19.064], [2.17, 7.507, 19.068], [7.263, 4.897, 17.635], [3.587, 4.623, 17.42], [2.093, 2.324, 18.867], [3.848, 0.92, 21.259], [2.09, 8.558, 23.269], [3.751, 0.996, 19.118], [0.644, 10.137, 17.643], [7.338, 0.921, 21.26], [0.343, 3.64, 21.446], [5.588, 8.562, 23.276], [2.094, 4.754, 21.735], [9.091, 6.117, 23.215], [5.593, 3.315, 23.261], [10.196, 2.095, 14.559], [10.178, 4.02, 14.511], [5.792, 3.934, 13.625], [3.88, 7.142, 13.817], [1.944, 7.39, 15.492], [7.52, 7.491, 17.158], [4.043, 0.682, 15.646], [2.225, 9.892, 15.518], [7.293, 6.055, 15.761], [1.855, 3.367, 17.128], [10.464, 2.186, 17.24], [0.404, 9.694, 13.9], [7.483, 9.494, 15.244], [5.816, 9.99, 16.215], [9.973, 4.802, 12.754], [7.366, 2.388, 16.87], [3.35, 5.74, 15.381], [2.158, 1.802, 15.911], [2.321, 8.627, 13.917], [3.668, 9.961, 17.708], [2.136, 3.075, 12.393], [5.611, 5.028, 15.506], [1.899, 5.653, 12.148]]}, "notes_on_the_results": {"known_limit": "Where our DFT code holds a lanthanide's 4f shell in the core, it uses pslibrary's PAW files with an added f projector. That projector was set by agreement with VASP, so a repeat in VASP isn't wholly independent. "}, "run_times": ["melt and quench of 2 cells with the learned potential PET-MAD, 64 runs (167 atoms): 2,134 to 5,450 s each on 4 vCPUs (AMD EPYC, Intel Xeon).", "r²SCAN relaxation in our DFT code, 127 runs (167 atoms): 148 to 1,973 s each on 16 vCPUs (AMD EPYC, Intel Xeon).", "HSE06 single point in our DFT code, 4 runs (167 atoms): 492 to 807 s each on 16 vCPUs (AMD EPYC)."]}